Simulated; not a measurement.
{"formula": "CsYCdSe3", "space_group": "Cmcm", "property": "an insulator's gap by self-consistent GW, the same whatever the starting functional", "method": {"name": "QSGW, starting from the crystal as relaxed in r²SCAN+rVV10", "program": "VASP 6.6.1; our DFT code", "as_run": ["QSGW, by VASP on top of our DFT code's G₀W₀, on the structure that r²SCAN+rVV10 relaxed in our DFT code, without spin–orbit coupling or phonons. Starting from HSE06, the levels and orbitals are iterated in both G and the screening."], "by_quantity": ["band gap, least direct gap: QSGW"], "in_general": "Quasiparticle self-consistent GW iterates the levels and orbitals until they reproduce themselves, so it doesn't depend on the starting functional. Its screening lacks the attraction between electrons and holes and is too weak, so its gaps were 0.55 eV wider than measured ones on average over 154 crystals (Großmann and colleagues, 2025). Spin–orbit coupling and phonons, which both narrow gaps, are left out. Our DFT code calculates the first step and VASP the further cycles. Our own scripts extrapolate the first step in plane waves and k-points, add the cycles' change, corrected for their coarse mesh, and interpolate onto denser bands."}, "notes": ["QSGW, by VASP on top of our DFT code's G₀W₀, on the structure that r²SCAN+rVV10 relaxed in our DFT code, without spin–orbit coupling or phonons. Starting from HSE06, the levels and orbitals are iterated in both G and the screening."], "values": {"band_gap_by_QSGW_in_eV": 4.27, "least_direct_gap_by_QSGW_in_eV": 4.27}, "structure": {"cell": {"a": 4.247, "b": 15.82, "c": 11.094}, "sites": [["Cs", "4c", 0, 0.2571, 0.25], ["Y", "4a", 0, 0, 0], ["Cd", "4c", 0, 0.5431, 0.25], ["Se", "4c", 0, 0.9407, 0.25], ["Se", "8f", 0, 0.379, 0.5444]], "relaxed_in": "r²SCAN+rVV10", "starting_structure": "a measured one from the Crystallography Open Database"}, "notes_on_the_results": {"notes": ["Band gap by QSGW: 4.27 eV, direct, at Γ. In r²SCAN+rVV10 the conduction-band bottom lies elsewhere, at the zone-boundary point k = (0, 1, 0). Here k is in the reciprocal axes of the conventional cell.", "Between the two edge states HSE06 gives a gap of 3.14 eV, one step of GW from it gives 3.91 and QSGW gives 4.27."], "on_the_method": {"caveats": ["The numerical error is about ±0.09 eV, its largest part from the first step's extrapolations."], "uncertainty_of_the_calculation": {"band gap": "0.09 eV"}}}, "run_times": {"this_calculation": ["Our DFT code, G₀W₀@HSE06 quasiparticle energies with their ground state, 2 runs (12 atoms, 934 bands, 100 eV screening cutoff): 34 s (10 k-points) and 2.7 min (20 k-points) on 16 vCPUs (AMD EPYC).", "Our DFT code, G₀W₀@r²SCAN quasiparticle energies with their ground state, 2 runs (12 atoms, 4 k-points): 46 s (934 bands, 100 eV screening cutoff) and 98 s (998 bands, 105 eV screening cutoff) on 4 vCPUs (AMD EPYC).", "Our DFT code, G₀W₀@r²SCAN quasiparticle energies with their ground state (12 atoms, 4 k-points, 1,882 bands, 165 eV screening cutoff): 42 s on 16 vCPUs (AMD EPYC).", "Our DFT code, G₀W₀@r²SCAN quasiparticle energies with their ground state (12 atoms, 4 k-points, 3,636 bands, 260 eV screening cutoff): 2.4 min on 60 vCPUs (AMD EPYC).", "Our DFT code, r²SCAN+rVV10 single point with band energies, 2 runs (12 atoms, 24 k-points): 9 s (bands at 2 k-points) and 13 s (bands at 8 k-points) on 4 vCPUs (AMD EPYC)."]}}